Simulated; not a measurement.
{"material": "amorphous Zr₅₀La₂₉Hf₂₁ oxide", "family": "amorphous high-κ oxides", "design": {"base": "Zr", "second": "Hf", "second_percent": 21, "third": "La", "third_percent": 29, "fourth": null, "fourth_percent": 0, "nitrogen": 0}, "nominal_atomic_percent": {"Hf": 7.36, "La": 10.16, "O": 64.97, "Zr": 17.51}, "method": "One cell of this glass, which learned potentials quenched from the melt and DFT then relaxed. One cell's values scatter about the glass's. Springs kept the hot anions from pairing. So fast a quench leaves more disorder than a real glass has, and the composition may really crystallise or unmix. VASP then calculated the cells in r²SCAN+rVV10 at one k-point, without spin. A cell counts as relaxed if no force is over 0.15 eV/Å. A learned potential proposes how the ions follow a strain or a field, and directions in which it slides are pinned. That can leave one cell's modulus a fifth too high. The moduli are Voigt's averages, an upper bound. Neighbours are counted within 1.32 times the cation's usual distance to its three nearest anions, and their means are over the cations. The mean bond length averages each kind of bond's median. The formation energy is from the elements' crystals and molecules, whose runs had their own cutoff and k-meshes, with no correction. The electrons' responses are plain r²SCAN's. The spectrum is of independent electrons on a finer mesh, with the empty bands raised by HSE06's shift. Tauc's line is fitted where α is 30,000 to 200,000 per cm, and no gap is given where it ends well below the cells' lowest transitions. The index is at 633 nm, from ε∞ in a finite field, with that spectrum's dispersion.", "check_against_measurements": {"summary": "Against measurements on dense films and bulk glasses of oxides and oxynitrides, this method's mean error, and its root-mean-square error in a change, were: density 1% low and 5% (45 cases); Young's modulus 18% low and 21% (29 cases); index 1% high and 3% (34 cases); dielectric constant κ 3% low and 37% (76 cases); Tauc gap 13% low and 23% (31 cases, and 1 with no value). Over amorphous materials of all sorts, they were 1% high and 2% for 50 bond lengths, and 1% high and 13% for 53 coordination numbers. No formation energy or thermal conductivity was compared.", "properties": {"density": {"bar": "met", "least_change_taken_as_resolved": "12%"}, "Young's modulus": {"bar": "missed, with an error in a change of 21% (23% among films), against a bar of 11% and 64% for predicting no change", "least_change_taken_as_resolved": "26%"}, "refractive index": {"bar": "missed, with an error in a change of 4.1% among films, against a bar of 3.5% and 19% for predicting no change", "least_change_taken_as_resolved": "7%"}, "dielectric constant κ": {"bar": "missed, with an error in a change of 37% (45% among films), against a bar of 15% and 90% for predicting no change", "least_change_taken_as_resolved": "57%"}, "Tauc gap": {"bar": "missed, with an error in a change of 23%, against a bar of 9% and 39% for predicting no change", "least_change_taken_as_resolved": "26%"}, "mean bond length": {"bar": "missed, with an error in a change of 2.7% among films, against a bar of 2% and 22% for predicting no change", "least_change_taken_as_resolved": "4%"}, "mean coordination number": {"bar": "missed, with an error in a change of 13% (15% among films), against a bar of 10% and 69% for predicting no change", "least_change_taken_as_resolved": "17%"}}}, "known_limit": "In the comparison with measurements, five of nine films with much La or Zr had a calculated κ of 1.6 to 1.8 times the measured one, though two of LaLuO₃ had a third too little. So a rise in κ that comes from adding either may not be real.", "atoms_in_the_cell": {"Hf": 8, "La": 10, "O": 67, "Zr": 18}, "density_g_per_cm3": 6.461, "youngs_modulus_gpa": 118.71, "mean_coordination": 6.528, "mean_bond_length_angstrom": 2.233, "formation_energy_ev_per_atom": -3.737, "static_dielectric_constant": 19.547, "refractive_index": 2.104, "tauc_gap_ev": 5.34, "bulk_modulus_gpa": 111.93, "shear_modulus_gpa": 44.856, "electronic_dielectric_constant": 4.29, "hse06_gap_between_levels_at_gamma_ev": 4.954, "failures": [], "structure_from_the_learned_potential": {"cubic_cell_side_angstrom": 11.271, "positions_angstrom": {"Hf": [[4.993, 3.217, 4.336], [7.247, 8.418, 0.347], [8.277, 3.235, 4.67], [4.765, 10.638, 10.936], [7.305, 4.25, 7.56], [3.314, 9.187, 7.616], [0.861, 4.122, 10.13], [3.709, 0.197, 4.412]], "La": [[9.742, 6.684, 10.262], [7.183, 2.201, 10.58], [1.465, 9.529, 10.86], [1.034, 6.686, 7.428], [6.303, 9.127, 5.529], [10.209, 1.791, 8.166], [0.873, 8.408, 3.322], [6.32, 5.065, 1.523], [5.587, 1.132, 7.369], [9.919, 11.134, 0.257]], "O": [[5.035, 5.991, 9.663], [9.733, 4.028, 3.496], [10.558, 9.068, 10.092], [5.127, 3.486, 0.027], [3.016, 0.435, 0.007], [4.886, 7.327, 4.306], [3.664, 2.298, 8.306], [1.099, 2.886, 8.512], [3.807, 4.491, 5.383], [4.165, 3.66, 2.525], [8.641, 4.768, 6.058], [8.291, 3.797, 0.901], [8.928, 8.986, 1.227], [2.955, 4.846, 7.9], [1.402, 7.522, 1.088], [6.474, 3.037, 6.002], [10.197, 7.725, 7.896], [5.87, 3.413, 8.732], [3.734, 1.942, 5.564], [11.251, 5.214, 0.448], [3.643, 9.005, 0.683], [2.599, 7.961, 9.277], [8.414, 3.053, 8.721], [7.934, 0.692, 0.983], [11.205, 5.412, 8.997], [0.569, 10.332, 1.756], [3.366, 10.584, 9.104], [7.64, 10.101, 3.686], [8.007, 8.559, 9.741], [2.598, 5.371, 10.797], [2.59, 2.861, 10.71], [1.556, 1.016, 7.022], [6.681, 4.082, 3.622], [0.935, 4.072, 5.727], [0.545, 0.291, 9.796], [8.097, 1.42, 3.667], [7.99, 7.463, 4.843], [4.739, 9.984, 3.533], [4.177, 10.538, 6.241], [7.437, 6.486, 11.161], [7.273, 11.105, 6.233], [2.724, 1.266, 2.801], [7.793, 8.432, 7.283], [5.371, 1.279, 3.718], [2.892, 7.496, 6.341], [10.068, 10.769, 6.881], [0.864, 4.066, 2.465], [1.345, 9.32, 7.154], [5.868, 0.397, 9.616], [6.024, 9.832, 1.217], [1.874, 10.519, 4.359], [10.996, 0.764, 4.584], [10.814, 6.536, 5.59], [1.721, 6.259, 3.541], [10.148, 9.517, 4.261], [5.099, 8.206, 7.479], [4.095, 6.525, 1.473], [8.149, 5.989, 8.433], [5.473, 8.512, 10.26], [6.727, 7.545, 2.226], [6.059, 5.891, 7.037], [10.693, 2.868, 10.718], [8.967, 0.12, 9.394], [5.301, 0.97, 0.997], [10.329, 6.976, 2.969], [9.113, 1.972, 6.012], [10.729, 1.619, 1.787]], "Zr": [[6.508, 7.332, 8.718], [1.882, 5.671, 1.578], [0.683, 10.848, 6.074], [3.783, 7.185, 10.728], [4.853, 8.28, 2.417], [8.929, 0.11, 5.043], [4.393, 6.302, 5.957], [2.251, 1.163, 9.38], [9.315, 9.556, 8.483], [0.109, 5.078, 4.202], [2.422, 3.177, 6.75], [8.964, 6.792, 6.496], [3.761, 2.227, 1.127], [8.868, 8.291, 3.239], [6.728, 0.25, 2.497], [10.235, 3.567, 1.383], [4.126, 4.073, 9.501], [0.785, 0.68, 2.904]]}}, "structure_relaxed_by_dft": {"cubic_cell_side_angstrom": 11.244, "positions_angstrom": {"Hf": [[4.962, 3.231, 4.317], [7.23, 8.405, 0.352], [8.242, 3.237, 4.643], [4.748, 10.611, 10.914], [7.299, 4.233, 7.539], [3.303, 9.163, 7.587], [0.851, 4.104, 10.122], [3.706, 0.2, 4.401]], "La": [[9.743, 6.691, 10.262], [7.177, 2.17, 10.539], [1.466, 9.504, 10.821], [1.032, 6.664, 7.402], [6.287, 9.104, 5.537], [10.199, 1.787, 8.141], [0.869, 8.388, 3.285], [6.302, 5.05, 1.494], [5.584, 1.142, 7.346], [9.896, 11.105, 0.249]], "O": [[5.025, 5.972, 9.643], [9.709, 4.008, 3.478], [10.534, 9.055, 10.069], [5.11, 3.458, 0.022], [3.002, 0.442, 0.006], [4.865, 7.32, 4.302], [3.655, 2.303, 8.282], [1.1, 2.896, 8.486], [3.79, 4.492, 5.38], [4.115, 3.676, 2.518], [8.63, 4.755, 6.034], [8.255, 3.779, 0.9], [8.927, 8.943, 1.225], [2.96, 4.861, 7.876], [1.429, 7.483, 1.05], [6.455, 3.036, 5.977], [10.173, 7.715, 7.882], [5.864, 3.401, 8.704], [3.714, 1.943, 5.541], [11.223, 5.191, 0.457], [3.633, 8.992, 0.683], [2.583, 7.93, 9.245], [8.397, 3.031, 8.691], [7.911, 0.673, 0.988], [11.176, 5.4, 8.986], [0.572, 10.302, 1.741], [3.348, 10.544, 9.099], [7.637, 10.072, 3.692], [7.984, 8.557, 9.727], [2.606, 5.344, 10.764], [2.564, 2.851, 10.681], [1.559, 1.015, 7.004], [6.65, 4.099, 3.61], [0.921, 4.094, 5.73], [0.537, 0.302, 9.761], [8.057, 1.427, 3.65], [7.962, 7.44, 4.838], [4.766, 9.979, 3.528], [4.182, 10.512, 6.235], [7.419, 6.474, 11.103], [7.259, 11.083, 6.235], [2.727, 1.255, 2.792], [7.772, 8.414, 7.278], [5.353, 1.298, 3.715], [2.879, 7.509, 6.3], [10.037, 10.748, 6.863], [0.876, 4.041, 2.464], [1.332, 9.296, 7.146], [5.857, 0.366, 9.586], [6.015, 9.807, 1.217], [1.873, 10.487, 4.343], [10.967, 0.764, 4.575], [10.787, 6.542, 5.575], [1.727, 6.247, 3.541], [10.145, 9.478, 4.257], [5.071, 8.159, 7.471], [4.087, 6.507, 1.476], [8.143, 5.961, 8.424], [5.461, 8.478, 10.256], [6.71, 7.516, 2.214], [6.074, 5.882, 7.02], [10.643, 2.847, 10.682], [8.939, 0.132, 9.368], [5.282, 0.958, 1.002], [10.296, 6.919, 2.965], [9.08, 1.978, 5.989], [10.697, 1.609, 1.784]], "Zr": [[6.503, 7.294, 8.718], [1.914, 5.634, 1.593], [0.676, 10.813, 6.058], [3.761, 7.166, 10.703], [4.842, 8.257, 2.423], [8.903, 0.123, 5.031], [4.386, 6.298, 5.966], [2.248, 1.157, 9.347], [9.275, 9.534, 8.452], [0.093, 5.084, 4.185], [2.416, 3.186, 6.723], [8.943, 6.771, 6.486], [3.738, 2.22, 1.119], [8.845, 8.263, 3.238], [6.696, 0.244, 2.501], [10.196, 3.55, 1.381], [4.118, 4.064, 9.478], [0.786, 0.676, 2.894]]}}, "run_times": ["melt and quench on the learned potential PET-MAD-S 1.6 (with VASP's single points, to correct its pressure), 6 runs (97 to 103 atoms): 8,576 to 9,511 s each on 4 vCPUs (AMD EPYC).", "r²SCAN+rVV10 relaxation in VASP, 6 runs (97 to 103 atoms): 381 to 1,513 s each on 16 vCPUs (AMD EPYC, Intel Xeon).", "r²SCAN response to a field in VASP, 4 runs (97 to 103 atoms): 2,295 to 3,594 s each on 16 vCPUs (AMD EPYC).", "r²SCAN+rVV10 force constants in VASP, 4 runs (97 to 103 atoms): 618 to 905 s each on 16 vCPUs (AMD EPYC, Intel Xeon).", "r²SCAN+rVV10 elastic constants in VASP, 6 runs (97 to 103 atoms): 1,549 to 3,043 s each on 16 vCPUs (AMD EPYC, Intel Xeon).", "HSE06 levels in VASP, 4 runs (97 to 103 atoms): 376 to 631 s each on 16 vCPUs (AMD EPYC, Intel Xeon).", "r²SCAN optical spectrum in VASP, 4 runs (97 to 103 atoms): 767 to 1,223 s each on 16 vCPUs (AMD EPYC, Intel Xeon)."]}